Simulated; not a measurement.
{"material": "amorphous SiO₂/largely crystalline HfO₂ with an oxide layer of 50% Ge and 50% Ti", "family": "dipole layers between amorphous silica and largely crystalline hafnia", "design": {"dopant": "Ge", "codopant": "Ti", "share": 50}, "added_cations_1e14_per_cm2": {"Ge": 3.63, "Ti": 3.63}, "method": "Learned potentials made this structure. NEP89 quenched the two films, and PET-MAD relaxed them, and then, with every mass set to 25 u, melted the middle of the stack at 5000 K, held it at 3200 K for 4.5 ps, cooled it to 1400 K in 9 ps and then to 100 K, and relaxed it. r²SCAN at 500 eV (PAW, Γ point, dipole correction) then relaxed it for up to 12 steps, towards 0.12 eV/Å. Atoms tagged 0 stayed where the potentials put them, and those tagged 2 moved as one body. The undoped stacks' and crystalline oxides' values were calculated beforehand in the DFT code, with the same PAW files. A threshold shift is the vacuum step of a blank, which is the same stack with a layer of HfO₂, less this stack's.", "check_against_measurements": "This method missed its check: for six elements, differences between mean shifts were 0.32 V off, where 0.25 was allowed and predicting no change gives 0.44. That supports a large change's direction, and not its size. The other quantities are unchecked. No measured shift was compared for Ge. Measured with Ti alone, in other stacks: about +0.25 V for 1 nm of its oxide (Maeng et al., Applied Physics Letters 96, 082905, 2010).", "limits": "There is no silicon channel, gate metal or fixed charge, and the layer was put at the interface by hand. The potentials have no explicit long-range electrostatics. PET-MAD's energies favour large dipoles more than r²SCAN's do, so it probably exaggerates differences between layers. The slab's free faces can set its gap. The melt's height is fixed by an assumed volume for each oxide, which the added thickness mostly repeats.", "note": "This is one small glass. Its step scatters from glass to glass by 0.6 to 1.2 V, depending on the layer, so only the mean of many is a prediction. A state's shares are as the DFT code divides it among the atoms, and another division would give other shares.", "zero_of_the_shifts": "The blank only adds HfO₂ to HfO₂, which should shift nothing, yet its vacuum step lies 0.26 ± 0.05 V from that of the stack with no layer, for an unknown cause. So the zero of these shifts is unsure by about that much, and those from the blank were mostly more negative than the measured ones. This layer's mean shift is negative from the blank and positive from the stack with no layer, so the calculation doesn't show which way it moves a threshold.", "threshold_shift_of_all_cells_V": {"mean": -0.12, "standard_error": 0.07, "cells": 124, "mean_from_the_stack_with_no_layer": 0.134}, "r2SCAN": {"vacuum_step_hafnia_less_silica_eV": -2.232, "slab_gap_eV": 3.209, "highest_filled_state_shares": {"O": 0.95, "Si": 0.04, "Hf": 0.0, "Ge": 0.0, "Ti": 0.01}, "lowest_empty_state_shares": {"O": 0.21, "Si": 0.0, "Hf": 0.03, "Ge": 0.03, "Ti": 0.72}, "threshold_shift_V": 0.308, "largest_force_left_eV_per_angstrom": 0.054, "dopants": {"Ge": {"effective_coordination_number": 3.68, "oxygen_bond_angstrom": 1.732, "share_of_its_oxygens_on_Si": 0.53, "share_of_its_oxygens_on_Hf": 0.2}, "Ti": {"effective_coordination_number": 4.37, "oxygen_bond_angstrom": 1.875, "share_of_its_oxygens_on_Si": 0.32, "share_of_its_oxygens_on_Hf": 0.42}}, "Si_O_Si_bridges": 41, "oxygens_on_one_Si": 14, "O_O_bonds": 0}, "structure_from_the_learned_potentials": {"cell_angstrom": [10.5, 10.5, 29.0], "elements": "O O O O O Si O Si O O O O Si O Si O Si O Si O O O O Si O Si Si Si O Si O O O Si O Si Si O Si Si O O Si O O Si O Si O O O O O O O Si Si O O O O Si O O O O O O Si O O Si O O O O Hf O Hf Hf Hf Hf O O O O O O O Hf O O O O O O Hf O Hf Hf O O O O O O Hf O O O O Hf O Hf O O O Hf O Hf O O O O Hf O O O O O Hf Hf Hf O O Hf Hf O O Hf O Hf Hf Hf O O O O O O O O Ge O O O Ge O Ge O Ti Ti Ti Ti O O Ge O", "tags": "111010001010100110011111111010010001111111010010001100111010000001000010112111222221212221211121221211112122112121212222221122122212111112112112111111111111111111111111", "positions_angstrom": [[3.812, 2.114, 9.884], [2.816, 8.205, 10.197], [7.158, 5.801, 12.351], [7.817, 4.798, 7.986], [9.925, 2.941, 11.614], [1.522, 1.25, 6.235], [5.402, 3.393, 7.729], [4.64, 0.647, 6.366], [5.689, 8.195, 19.609], [2.52, 8.545, 5.415], [3.997, 4.604, 9.794], [1.077, 5.396, 6.716], [4.114, 0.655, 9.325], [9.558, 6.74, 7.947], [8.636, 4.002, 6.829], [10.397, 0.292, 11.798], [3.508, 9.188, 11.347], [3.071, 0.876, 6.121], [10.462, 2.067, 8.588], [4.587, 8.318, 12.22], [6.26, 7.735, 14.116], [7.918, 6.804, 9.996], [6.485, 2.517, 13.801], [0.11, 4.047, 10.594], [8.626, 0.747, 14.093], [0.494, 5.946, 12.613], [6.065, 8.717, 12.771], [1.106, 8.886, 6.132], [6.076, 10.263, 13.217], [4.436, 5.568, 5.734], [0.708, 10.421, 5.672], [9.48, 1.236, 9.544], [4.964, 9.688, 5.732], [10.241, 6.297, 6.527], [1.336, 2.779, 5.629], [9.41, 10.22, 15.076], [5.121, 3.354, 13.452], [0.299, 9.752, 14.225], [3.784, 3.39, 10.883], [9.429, 1.439, 11.175], [5.166, 4.901, 14.006], [9.383, 4.782, 9.87], [2.011, 4.146, 6.262], [7.858, 1.257, 11.542], [1.316, 8.785, 7.759], [4.153, 4.334, 8.213], [0.852, 3.089, 9.538], [5.995, 3.208, 6.204], [0.04, 7.7, 5.749], [4.352, 5.691, 7.354], [0.928, 5.334, 11.17], [0.662, 4.714, 13.624], [7.597, 3.036, 6.099], [9.241, 5.176, 5.86], [2.771, 10.377, 8.928], [1.012, 0.088, 12.964], [8.088, 6.914, 11.613], [9.753, 3.099, 7.57], [7.387, 8.369, 11.898], [5.626, 4.54, 5.34], [3.855, 8.33, 7.654], [4.02, 8.399, 6.024], [4.667, 7.1, 5.288], [5.421, 1.825, 5.6], [1.115, 1.322, 7.78], [4.556, 10.249, 10.626], [2.792, 3.655, 7.615], [5.012, 0.698, 7.95], [2.661, 8.774, 8.676], [3.067, 4.83, 5.22], [2.525, 3.455, 11.883], [8.626, 5.834, 8.915], [7.601, 5.466, 15.242], [5.855, 2.983, 19.676], [2.283, 1.98, 23.779], [2.134, 5.536, 19.972], [4.038, 9.457, 19.672], [0.641, 0.224, 18.465], [7.532, 8.378, 23.352], [2.281, 5.791, 22.257], [0.532, 8.379, 23.355], [0.532, 3.127, 23.354], [7.532, 6.904, 21.964], [9.187, 0.194, 20.065], [0.531, 9.629, 21.77], [5.733, 7.07, 16.438], [0.533, 1.656, 21.964], [5.783, 7.233, 23.778], [0.533, 4.379, 21.772], [5.818, 6.642, 18.36], [9.28, 9.672, 23.725], [9.148, 8.189, 19.926], [3.546, 8.398, 17.741], [9.276, 5.516, 20.057], [9.281, 1.98, 23.778], [4.012, 5.68, 18.244], [4.033, 8.377, 23.355], [7.531, 1.655, 21.964], [5.857, 1.808, 18.03], [5.781, 5.791, 22.256], [9.571, 6.74, 12.291], [3.953, 2.787, 18.061], [7.553, 5.345, 18.015], [7.864, 2.804, 18.051], [2.282, 7.231, 23.78], [0.398, 7.833, 18.152], [5.781, 0.542, 22.254], [9.282, 7.231, 23.78], [5.784, 0.185, 20.197], [2.284, 8.218, 19.848], [4.03, 4.377, 21.773], [0.489, 9.25, 19.723], [7.531, 9.628, 21.768], [2.236, 6.85, 18.254], [4.03, 9.627, 21.771], [1.819, 6.655, 16.159], [2.279, 9.672, 23.728], [2.281, 0.542, 22.255], [0.532, 6.906, 21.965], [9.282, 0.543, 22.253], [5.782, 1.982, 23.779], [5.781, 4.423, 23.73], [7.608, 8.018, 17.896], [2.255, 2.982, 19.864], [7.532, 3.127, 23.355], [4.032, 1.655, 21.965], [5.668, 9.857, 16.061], [4.032, 6.904, 21.968], [7.53, 4.378, 21.771], [2.279, 4.422, 23.731], [7.642, 4.026, 19.718], [9.282, 5.792, 22.255], [7.42, 9.485, 19.64], [5.877, 5.45, 20.093], [7.424, 0.336, 18.152], [2.388, 1.434, 18.316], [4.0, 4.122, 19.602], [9.281, 4.421, 23.728], [2.499, 0.319, 20.09], [9.347, 1.291, 18.276], [5.782, 9.673, 23.727], [0.562, 4.035, 19.692], [9.215, 6.82, 18.486], [4.032, 3.127, 23.356], [1.81, 3.603, 15.636], [1.335, 1.544, 13.581], [6.118, 3.027, 16.4], [4.337, 0.294, 18.141], [9.395, 2.917, 19.933], [1.501, 7.153, 13.189], [3.768, 2.776, 14.085], [5.099, 3.348, 11.828], [0.425, 3.886, 16.561], [0.592, 2.675, 17.916], [2.331, 9.865, 12.277], [2.564, 0.511, 16.468], [6.538, 5.942, 13.976], [8.5, 8.892, 15.354], [7.224, 1.083, 13.153], [0.335, 5.21, 17.871], [6.799, 8.482, 16.032], [7.588, 4.035, 16.443], [1.996, 3.206, 13.716], [3.781, 9.743, 16.424], [9.616, 0.53, 16.441], [9.322, 3.588, 15.99], [2.082, 7.543, 14.756], [3.219, 8.788, 14.877]]}, "structure_after_r2SCAN": {"cell_angstrom": [10.5, 10.5, 29.0], "elements": "O O O O O Si O Si O O O O Si O Si O Si O Si O O O O Si O Si Si Si O Si O O O Si O Si Si O Si Si O O Si O O Si O Si O O O O O O O Si Si O O O O Si O O O O O O Si O O Si O O O O Hf O Hf Hf Hf Hf O O O O O O O Hf O O O O O O Hf O Hf Hf O O O O O O Hf O O O O Hf O Hf O O O Hf O Hf O O O O Hf O O O O O Hf Hf Hf O O Hf Hf O O Hf O Hf Hf Hf O O O O O O O O Ge O O O Ge O Ge O Ti Ti Ti Ti O O Ge O", "tags": "111010001010100110011111111010010001111111010010001100111010000001000010112111222221212221211121221211112122112121212222221122122212111112112112111111111111111111111111", "positions_angstrom": [[3.852, 2.069, 9.922], [2.88, 8.161, 10.177], [7.282, 5.686, 12.381], [7.817, 4.798, 7.986], [9.906, 2.88, 11.608], [1.522, 1.25, 6.235], [5.402, 3.393, 7.729], [4.64, 0.647, 6.366], [5.989, 7.784, 19.57], [2.52, 8.545, 5.415], [4.034, 4.583, 9.798], [1.077, 5.396, 6.716], [4.139, 0.622, 9.331], [9.558, 6.74, 7.947], [8.636, 4.002, 6.829], [10.522, 0.245, 11.728], [3.619, 9.106, 11.326], [3.071, 0.876, 6.121], [10.462, 2.067, 8.588], [4.706, 8.229, 12.197], [6.357, 7.566, 14.163], [7.977, 6.785, 10.049], [6.625, 2.42, 13.74], [0.088, 3.998, 10.6], [8.688, 0.634, 14.195], [0.586, 5.816, 12.666], [6.161, 8.587, 12.833], [1.106, 8.886, 6.132], [6.161, 10.127, 13.306], [4.436, 5.568, 5.734], [0.708, 10.421, 5.672], [9.485, 1.21, 9.526], [4.964, 9.688, 5.732], [10.241, 6.297, 6.527], [1.336, 2.779, 5.629], [9.57, 10.06, 15.036], [5.248, 3.233, 13.409], [0.4, 9.652, 14.126], [3.882, 3.366, 10.882], [9.486, 1.357, 11.158], [5.27, 4.763, 14.029], [9.398, 4.773, 9.864], [2.011, 4.146, 6.262], [7.952, 1.06, 11.581], [1.316, 8.785, 7.759], [4.153, 4.334, 8.213], [0.856, 3.057, 9.552], [5.995, 3.208, 6.204], [0.04, 7.7, 5.749], [4.352, 5.691, 7.354], [0.956, 5.227, 11.204], [0.782, 4.592, 13.684], [7.597, 3.036, 6.099], [9.241, 5.176, 5.86], [2.772, 10.369, 8.962], [1.12, 0.001, 12.902], [8.2, 6.827, 11.665], [9.753, 3.099, 7.57], [7.514, 8.277, 12.003], [5.626, 4.54, 5.34], [3.855, 8.33, 7.654], [4.02, 8.399, 6.024], [4.667, 7.1, 5.288], [5.421, 1.825, 5.6], [1.115, 1.322, 7.78], [4.634, 10.18, 10.59], [2.792, 3.655, 7.615], [5.012, 0.698, 7.95], [2.661, 8.774, 8.676], [3.067, 4.83, 5.22], [2.648, 3.451, 11.91], [8.626, 5.834, 8.915], [7.752, 5.196, 15.229], [6.168, 2.565, 19.64], [2.601, 1.516, 23.786], [2.466, 5.098, 19.978], [4.345, 9.05, 19.675], [0.934, -0.124, 18.447], [7.851, 7.913, 23.359], [2.6, 5.327, 22.264], [0.851, 7.914, 23.362], [0.851, 2.663, 23.361], [7.851, 6.44, 21.971], [9.511, -0.224, 20.07], [0.85, 9.165, 21.777], [5.988, 6.83, 16.473], [0.852, 1.192, 21.971], [6.102, 6.768, 23.785], [0.851, 3.915, 21.779], [6.163, 6.242, 18.343], [9.599, 9.207, 23.732], [9.486, 7.783, 19.962], [3.77, 8.096, 17.739], [9.588, 5.097, 20.061], [9.6, 1.516, 23.785], [4.341, 5.326, 18.254], [4.352, 7.913, 23.362], [7.85, 1.191, 21.971], [6.157, 1.446, 17.962], [6.1, 5.327, 22.263], [9.677, 6.647, 12.365], [4.248, 2.441, 18.042], [7.87, 4.984, 17.999], [8.162, 2.447, 18.002], [2.6, 6.767, 23.787], [0.723, 7.48, 18.168], [6.1, 0.078, 22.261], [9.601, 6.766, 23.787], [6.094, -0.273, 20.22], [2.612, 7.776, 19.881], [4.349, 3.913, 21.78], [0.84, 8.885, 19.716], [7.85, 9.164, 21.775], [2.557, 6.473, 18.26], [4.349, 9.163, 21.778], [2.14, 6.322, 16.159], [2.598, 9.208, 23.735], [2.6, 0.078, 22.262], [0.851, 6.441, 21.972], [9.601, 0.078, 22.26], [6.1, 1.517, 23.786], [6.1, 3.959, 23.737], [7.952, 7.662, 17.905], [2.562, 2.554, 19.88], [7.85, 2.663, 23.362], [4.351, 1.191, 21.972], [5.947, 9.644, 16.152], [4.35, 6.44, 21.975], [7.848, 3.914, 21.778], [2.598, 3.958, 23.738], [7.95, 3.623, 19.697], [9.601, 5.328, 22.262], [7.742, 9.082, 19.644], [6.202, 5.025, 20.089], [7.726, -0.024, 18.19], [2.688, 1.059, 18.343], [4.309, 3.732, 19.59], [9.6, 3.956, 23.735], [2.744, -0.145, 20.102], [9.633, 0.932, 18.293], [6.101, 9.209, 23.734], [0.876, 3.638, 19.693], [9.551, 6.456, 18.515], [4.351, 2.663, 23.363], [2.096, 3.41, 15.629], [1.441, 1.45, 13.536], [6.402, 2.699, 16.377], [4.594, -0.04, 18.202], [9.704, 2.504, 19.916], [1.659, 6.991, 13.214], [3.92, 2.585, 14.013], [5.223, 3.324, 11.789], [0.72, 3.591, 16.575], [0.897, 2.345, 17.892], [2.452, 9.77, 12.273], [2.857, 0.21, 16.462], [6.669, 5.772, 14.01], [8.697, 8.699, 15.317], [7.324, 0.931, 13.189], [0.663, 4.882, 17.903], [7.057, 8.251, 16.065], [7.866, 3.73, 16.39], [2.15, 3.083, 13.697], [4.051, 9.433, 16.431], [9.877, 0.296, 16.42], [9.616, 3.376, 15.977], [2.374, 7.21, 14.754], [3.487, 8.476, 14.888]]}, "run_times": ["melt and quench of 2 cells with the learned potential PET-MAD, 64 runs (168 atoms): 2,103 to 5,665 s each on 4 vCPUs (AMD EPYC, Intel Xeon).", "r²SCAN relaxation, 126 runs (168 atoms): 106 to 608 s each on 16 vCPUs (AMD EPYC, Intel Xeon).", "HSE06 single point, 4 runs (168 atoms): 455 to 755 s each on 16 vCPUs (AMD EPYC)."]}